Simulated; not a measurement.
{"formula": "CuAlGeS4", "space_group": "I-4", "property": "point defect", "of": {"defect": "Cu on Al's site"}, "method": {"name": "r²SCAN supercell at one k-point, searched from several starting structures in PBEsol, corrected for its size, and set against HSE06's band edges", "program": "VASP 6.6.1, with our DFT code for the band edges and the permittivity, and pydefect 0.10.1 for the correction"}, "notes": ["Charges from +2 to −4 were calculated, in a supercell of 56 atoms whose images lie 10.7 Å apart. There, at one mean-value k-point, away from Γ, VASP relaxed 24 defect structures with PBEsol, and then, with r²SCAN, the best at each charge that the defect held. A relaxation stops, often at its first step in the second functional, once it is predicted to gain under 4 meV more in the first or 8 meV in the second, and that gain is counted. One that runs out of steps may have up to 50 meV left. The size correction (after Kumagai and Oba) uses a static permittivity of 7.8 to 9.2 by axis.", "Where Cu has a partly filled d or f shell, its levels are less sure, since r²SCAN misplaces such a shell.", "The remaining notes are on the crystal's structure and ground state.", "r²SCAN puts Cu's and Ag's filled d levels too high, so such a compound's gap is typically 0.6 to 1.1 eV too narrow, and can close."], "caution": "Some of these results are doubtful; see the notes after them.", "structure": {"cell": {"a": 5.338, "c": 10.031}, "sites": [["Cu", "2a", 0, 0, 0], ["Al", "2b", 0, 0, 0.5], ["Ge", "2c", 0, 0.5, 0.25], ["S", "8g", 0.2452, 0.2498, 0.3719]], "relaxed_in": "r²SCAN", "starting_structure": "a calculated one, made by putting other elements into a structure from the Materials Project or the Crystallography Open Database and relaxing it with the learned potential PET-OMat"}, "values": {"host_band_gap_eV": 2.97, "stable_charges": null, "transition_levels": [{"charges": "0/-1", "above_valence_band_eV": null, "below_conduction_band_eV": null}, {"charges": "-1/-2", "above_valence_band_eV": null, "below_conduction_band_eV": null}], "formation_energy_with_fermi_level_at_valence_band_top_eV": {"0": null, "-1": null, "-2": 3.88, "-3": 7.12, "-4": null}, "formation_energy_with_fermi_level_in_mid_gap_eV": null, "growth_for_these_energies": {"favours_the_defect": "most", "chemical_potentials_from_elements_at_0_K_eV": {"Cu": -0.71, "Al": -3.09}, "in_equilibrium_with": ["solid GeS₂ from the Materials Project", "solid CuAl₅S₈ from the Materials Project", "solid Cu₃GeS₄ from Alexandria"]}, "opposite_growth": {"chemical_potentials_from_elements_at_0_K_eV": {"Cu": -0.43, "Al": -2.25}, "in_equilibrium_with": ["elemental Ge", "solid GeS₂ from the Materials Project", "solid CuAl₅S₈ from the Materials Project"], "adds_to_formation_energy_eV": 0.57}, "unpaired_electrons": {"0": 2, "-1": 1, "-2": 0}}, "ground_state": {"method": "r²SCAN", "program": "our DFT code", "energy_above_hull_meV_per_atom": 0, "magnetic_order": "none"}, "notes_on_the_results": {"notes": ["Aligned by the mean electrostatic potential, HSE06's valence-band top lies 0.67 eV below r²SCAN's, and its conduction-band bottom 0.23 eV above r²SCAN's, whose gap is 2.08 eV with the supercell's settings. Unless it is said below, a deep level stays put while those edges move, so its depth changes by that edge's shift.", "It isn't known whether the defect can turn positive.", "At a charge of −2, it has 4 S at 2.27 Å, where Al had 4 S at 2.27 Å. At a charge of −1, with one unpaired electron and 32% of the atoms' spin on one Cu, it has 4 S at 2.25 to 2.29 Å, where Al had 4 S at 2.27 Å. At a charge of 0, with two unpaired electrons, it has 4 S at 2.24 to 2.29 Å, where Al had 4 S at 2.27 Å.", "At a charge of −4 it or the atoms near it can rearrange, but the best such structure that was found didn't come out stable: it has 4 S at 2.29 Å, where Al had 4 S at 2.27 Å.", "The following capture's numbers are only for information, and aren't settled, since the energy of one of its two charges isn't. At a charge of 0 the defect can capture an electron from the conduction-band bottom, which frees 1.78 eV. The atoms then move, by 1.1 amu^½ Å in mass-weighted distance, and give 0.11 eV to phonons, so the emission peaks at 1.66 eV. Of that relaxation, 0.06 eV is the correction for the cell's size, mostly for the ions' polarisation beyond it. The motion and its forces are only those within the cell. They relax too little within the cell for the phonons' energy to be told from noise, but by a classical estimate the band is 0.18 eV wide at half its height at 300 K. As it came, that energy is 35 meV, for a Huang–Rhys factor of 3.2, which is only for information. The two states' parabolas cross 6.1 eV up, which is the classical barrier to capture without light. Any error in HSE06's gap passes into these energies. This isn't the light of a transition within Cu's own d or f shells, which wasn't calculated. With so little relaxation the barrier can't be told from noise either. The electron is taken from its band's edge, though by this method it first traps itself in this crystal, by perhaps 0.16 eV, which would lower the zero-phonon line by as much. In our tests in GaN, this method's emission peaks were 0.15 to 0.9 eV too low.", "This method gives each carrier all of its band edge's move from r²SCAN to HSE06, or none of it, though a carrier may really take a part. Carriers that several atoms near the defect share are given none, which may leave the calculated state too low at a charge of +2, +1, 0 and −1. Carriers in a wide orbital are given all of it, which raises the calculated state by 1.3 eV at a charge of +2 and 0.7 eV at +1, and may be too much. So the energy at a charge of +2, +1, 0 or −1 turns on that, and isn't settled. That leaves the list of stable charges and the levels (0/−1) and (−1/−2) unsettled.", "These numbers aren't settled, and are only for information. Counted from the valence-band top, the runs put the level (0/−1) at 1.20 eV and the level (−1/−2) at 1.81 eV. In mid-gap the formation energy came out at 0.58 eV.", "With the Fermi level near enough to the conduction-band bottom its energy is below zero, so it would form until it had pushed the Fermi level back.", "The size correction reaches 2.6 eV, so the energy at a charge of −3 and −4 is less sure. Each charge's spin was chosen at a k-point that splits degenerate levels, and in PBEsol unless another came close there, so a higher one may be the true one. Only the nearest neighbours are listed, so longer bonds may be left out. HSE06 often makes so wide a gap too narrow, by a few tenths of an eV or, in the widest, by over 2 eV, so levels may lie further from one edge or both than is given, and one just inside the true gap may be missed. The edges' error also passes into the formation energies of charged states, and of those with a shallow or localised carrier.", "At one or more charges, the potentials at the distant atoms, on which the correction for the supercell's size is aligned, disagree among themselves. So that correction is unusually uncertain there, and the values that it's likeliest to spoil aren't given.", "With two or more holes, this defect may have a lower structure than the search found, since the atoms around it can then bond or move in more ways than were tried. So the values that this is likeliest to change aren't given, and the others are for the structures that were found."], "on_the_method": {"known_error": "This sort of defect wasn't checked systematically, but donors' levels deeper than 0.1 eV were 0.4 eV from measured ones on average, and anion vacancies' 0.6 eV; formation energies were 0.5 eV off for Schottky and Frenkel pairs, nearly all in halides, and a like calculation of neutral oxygen vacancies was 0.8 eV off."}}, "run_times": {"this_property": ["Our DFT code, r²SCAN single point (7 atoms, 75 k-points): 5 s on 4 vCPUs (AMD EPYC).", "Our DFT code, HSE06 single point with band energies (7 atoms, 75 k-points, bands at 5 k-points): 46 s on 16 vCPUs (AMD EPYC).", "Our DFT code, r²SCAN single point with band energies (7 atoms, 128 k-points, bands at 4 k-points): 8 s on 4 vCPUs (Intel Xeon).", "Our DFT code, r²SCAN DFPT Γ-point phonons, permittivity and Born charges with their ground state (7 atoms, 5×5×5 k-mesh, further k-points of its own for the field's response): 20 s on 16 vCPUs (AMD EPYC).", "pydefect, finite-size charge corrections, 34 runs: 2 to 5 s each on 4 vCPUs (AMD EPYC), summing to 90 s.", "Its runs, timed or not, include those on the perfect crystal, and any on an element, but not those behind its hull of competing phases."]}}